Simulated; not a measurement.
{"formula": "Ti3NbC2", "space_group": "R-3m", "property": "barrier to an atom's migration", "of": {"atom": "Ti", "mechanism": "vacancy", "path": "the easiest"}, "method": {"name": "r²SCAN in a supercell, on paths from nudged elastic bands in the learned potential PET-MAD", "program": "The DFT code, with UPET 0.3.1 and ASE 3.30 for the paths", "known_error": ""}, "notes": ["The barrier is the least energy, above the lowest form of one isolated vacancy, at which the hops that were found join into an endless path. The energy to make the vacancy, its binding to other defects, and zero-point motion are left out.", "The supercell has 48 atoms and repeats every 8.6 Å, with the crystal's lattice held. The vacancy is neutral, since the crystal is a metal.", "The potential's own figures and the size corrections come from structures that the learned potential PET-MAD relaxed and DFT didn't. The potential was trained on r²SCAN.", "Only hops between Ti's own sites were tried, though in an alloy a path through another element's may be lower.", "Each energy has its own size correction, for the strain between the defect and its periodic copies, which the potential finds in a cell of 288 atoms.", "Fixed settings of the search for hops, unless a run says otherwise: BFGS relaxes the defect's forms to 0.015 eV/Å or for 150 steps, whichever comes first. Each hop is first relaxed halfway along, in up to 5 of the roomiest ways past the atoms in between. Only hops that may bear on a barrier, and a few more, get a band, by one of those ways. Another way gets one only if its middle lies below that band's top, so a lower way can be missed. A band starts with 5 to 9 images between its ends, and has springs of 1 eV/Å² and the improved tangent. FIRE moves it to 0.3 eV/Å or for 25 steps, and then, with its top image climbing and looser limits for the others, to 0.04 eV/Å or for 80 steps. A band that passes a resting place is split there. A top image that hasn't settled is then moved on its own, by BFGS. A hop is given up if its ends relax to other places, if over 0.12 eV/Å is left on its top image, or if an atom jumps over 2.2 Å between images. In a larger cell BFGS relaxes each form and saddle to 0.01 eV/Å or for 110 steps, with a saddle kept from moving along its unstable mode, or along its band if none is found. It counts as lost there if its fastest atom's distance to one of its 4 nearest neighbours changes by over 0.3 Å. Any band still running 120 minutes into the search is stopped, and so is any relaxation at 180 minutes.", "Fixed settings of the denser bands in PET-MAD: up to 12 hops that still have no saddle, and may decide the easiest path or the barrier that was asked for, get such bands from two starts, and keep the lower. Those have 7 to 35 images between their ends, whatever number the run has set, and springs of 5 eV/Å². FIRE moves them whole for up to 250 steps, and only then do their top images climb, by BFGS. They are given up 220 minutes into the search, and in this potential the search's other two limits on time are 180 minutes longer than usual.", "Fixed settings of DFT's correction of a hop: it takes up to 10 quasi-Newton steps, which start from the potential's force constants and move no atom over 0.2 Å. They end once the next is predicted to change the energy by under 0.02 eV, or 0.06 after the last that is allowed, and that change is added. A saddle whose first forces reach 0.15 eV/Å (rms) is also tested by a step off it, if any step is left."], "values": {"barrier_eV": 2.56, "path_crosses_the_crystal": "in the ab plane", "hops_calculated_in_DFT": [{"between": "two Ti sites", "length_Å": 3.11, "direction": "along a", "saddle_above_the_lowest_form_eV": 2.42}, {"between": "two Ti sites", "length_Å": 3.08, "direction": "along a", "saddle_above_the_lowest_form_eV": 2.56}, {"between": "two Ti sites", "length_Å": 3.14, "direction": "along ⟨−1 1 1⟩", "saddle_above_the_lowest_form_eV": 2.61}, {"between": "two Ti sites", "length_Å": 2.89, "direction": "along ⟨−1 1 1⟩", "saddle_above_the_lowest_form_eV": 2.63}], "neighbours_of_the_moving_atom": {"at_the_limiting_saddle": "1 C at 2.01 Å, 2 more C at 2.41 Å and 2 Nb at 2.62 to 2.77 Å", "nearest_other_atom_there": "Ti at 2.52 Å", "nearest_C_there_had_they_not_moved": "1.61 Å", "nearest_C_when_it_is_on_its_lattice_site": "3 at 2.12 Å"}, "size_correction_in_the_barrier_eV": -0.05, "by_the_learned_potential_alone": {"barrier_eV": 2.83, "energies_along_the_limiting_hop_without_size_correction_eV": [0.0, 0.79, 2.31, 2.88, 2.3, 0.78, 0.01], "limiting_hop_bows_by_Å": 0.3}}, "structure": {"cell": {"a": 6.197, "c": 14.549}, "sites": [["Ti", "18h", 0.1658, 0.8342, 0.0784], ["Nb", "6c", 0, 0, 0.2522], ["C", "3a", 0, 0, 0], ["C", "9e", 0.5, 0, 0]], "relaxed_in": "r²SCAN", "starting_structure": "a calculated one from the Alexandria database"}, "ground_state": {"method": "r²SCAN", "program": "dft", "energy_above_hull_meV_per_atom": 79, "magnetic_order": "none"}, "notes_on_the_results": {"notes": ["On the potential's vacancy and saddle, r²SCAN found forces of 0.17 eV/Å (rms). Relaxing them in r²SCAN moved atoms by up to 0.11 Å. That took 1 step for the vacancy and 1 step for the saddle.", "Joining hops into one network in all three directions takes 2.63 eV, by a calculation that rests partly on structures which only the potential relaxed.", "In the supercell the potential has 2.88 eV for the saddle that limits its own easiest path, and on the same structures, with no atom moved, a second potential, PET-OMat, has 2.54 eV.", "The search follows a limited number of forms and hops, and can miss a lower path. Of 8 candidate hops, 4 were followed to a saddle. The search dropped 4 of the 8 beforehand, for lying over about 5 eV halfway or for sliding to another resting place."]}, "run_times": {"this_property": ["The learned potential PET-MAD, relaxations and nudged elastic bands for a vacancy's hops, then single points of the smaller cell in PET-OMat (47 atoms, at least 4 paths, minima and saddles relaxed again with 287 atoms): 1.8 min on 16 vCPUs (AMD EPYC).", "The learned potential PET-MAD, finite-difference Hessian to precondition DFT's steps, 5 runs (47 atoms): 29 to 48 s each on 4 vCPUs, summing to 3.3 min.", "r²SCAN single point, 13 runs (47 atoms, 108 k-points): 49 s to 1.8 min each on 16 vCPUs (AMD EPYC), summing to 14 min.", "Together these used 4.6 vCPU-hours."]}}